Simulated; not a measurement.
{"formula": "MnPd4Pt", "space_group": "Cmmm", "property": "magnetic moments under pressure", "method": {"name": "r²SCAN, from cells of slightly less and more volume with the shape and atoms relaxed, at 0 K", "program": "dft", "known_error": "In our tests of r²SCAN on three strongly magnetic metals, the net moment's fall with pressure was within 12% of the measured one in two of them, but three times too small in YFe₂, and in 29 crystals whose d ln m/d ln V was 1 or more, another meta-GGA found no magnetic order in half, and typically differed by a factor of two in the rest."}, "notes": ["The values leave out spin–orbit coupling.", "The remaining notes are on the crystal's structure and ground state.", "r²SCAN can give a metal moments that are too large, or that the real one lacks, and can choose the wrong order."], "values": {"log_moment_slope_with_log_volume": 0.49, "hydrostatic_bulk_modulus_GPa": 182}, "structure": {"cell": {"a": 3.885, "b": 11.749, "c": 3.919}, "sites": [["Mn", "2a", 0, 0, 0], ["Pd", "4i", 0, 0.3363, 0], ["Pd", "4j", 0, 0.166, 0.5], ["Pt", "2c", 0.5, 0, 0.5]], "relaxed_in": "r²SCAN", "starting_structure": "a guess, made by putting other elements into another crystal's structure, and relaxing or resizing it with learned potentials"}, "ground_state": {"method": "r²SCAN", "program": "dft", "energy_above_hull_meV_per_atom": 0, "magnetic_order": "ferromagnetic"}, "notes_on_the_results": {"notes": ["With 2% less and more volume (steps of 0.02 in ln V), and the shape and atoms relaxed, in the same magnetic order, the pressure changes by +3.83 and −3.44 GPa, which is a bulk modulus of 182 GPa. Each 1% of volume changes a by 0.33%, b by 0.35% and c by 0.32%.", "The integral of the spin density's size, which is 1.00 μB per atom, changes by −0.99% when squeezed and by +0.97% when stretched, so d ln m/d ln V is 0.49. The net moment changes by −0.058 and +0.057 μB per formula unit."]}, "run_times": {"this_property": ["r²SCAN relaxation in a fixed cell, 8 runs (6 atoms, 972 k-points, spin-polarised): from 11 s (3 steps) to 38 s (2 steps) on 16 vCPUs, summing to 2.8 min."]}}